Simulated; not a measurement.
{"formula": "Y2ZnSe4", "space_group": "Fd-3m", "property": "lattice thermal conductivity", "of": {"temperature_K": 600}, "method": {"name": "the phonons' Boltzmann equation with three-phonon, four-phonon and isotope scattering, and wave-like tunnelling between branches, on forces from r²SCAN+rVV10", "program": "The DFT code, phono3py 4.13 and FourPhonon 1.3, with our own scripts for the force constants", "known_error": "In our test of r²SCAN near 300 K on 44 crystals that are bonded in three dimensions, it lay typically 13% above single crystals' measured values and 50% above polycrystals', and one in ten was off by a factor of 2."}, "notes": ["The crystal is taken as perfectly ordered, and any mixing of its elements on one kind of site, as in a solid solution, would usually lower the conductivity, and greatly if their masses differ widely.", "The conductivity is a mean over directions, for the perfect lattice as it is at 0 K, whether or not that survives to this temperature.", "The force constants were fitted to the forces in 44 randomly displaced supercells, with Born charges found by perturbation theory with r²SCAN.", "The strongest bonds set the cubic forces' share, which says little of a loosely held atom.", "The carriers' medians are weighted by the heat that each mode carries, and that of the free path needn't be the product of the other two. These medians follow whichever modes still carry the heat, so more scattering can raise them.", "Branches are counted from the lowest at each wavevector.", "The phonons' mesh has 729 wavevectors, and a listed mode's share of the heat is that of all its equivalent wavevectors together. The modes nearest Γ also stand for the longer waves that the mesh misses, so their shares, and those of the lowest frequencies, depend on the mesh. The four-phonon rates are sampled at random, so the lifetime and share of a mode that is scattered mostly that way can be far off.", "Tunnelling between branches is in the conductivity, and is left out of the shares of the heat and of the medians.", "The grains' walls are taken to scatter every phonon.", "Wavevectors q are in the reciprocal axes of the conventional cell.", "The remaining notes are on the crystal's structure and ground state.", "A real form can lie above another if it is made at high pressure or temperature. DFT can also misrank two forms, as r²SCAN puts rutile above anatase, and hcp Co above bcc."], "caution": "The crystal's structure or ground state is in some doubt; see the notes after the results.", "structure": {"origin_choice": 2, "cell": {"a": 11.412}, "sites": [["Y", "16c", 0, 0, 0], ["Zn", "8b", 0.375, 0.375, 0.375], ["Se", "32e", 0.2492, 0.2492, 0.2492]], "relaxed_in": "r²SCAN+rVV10", "starting_structure": "a calculated one from the Materials Project"}, "values": {"conductivity_W_per_m_K": 2.1, "isotopically_pure_conductivity_W_per_m_K": 2.1, "conductivity_in_100_nm_grains_W_per_m_K": 1.4, "frequency_below_which_heat_is_carried_in_100_nm_grains_cm-1": {"50%": 42, "90%": 125}, "percent_of_heat_by_the_lowest_three_branches_in_100_nm_grains": 64, "lattice_thermal_diffusivity_mm2_per_s": 1.3, "isochoric_heat_capacity_MJ_per_m3_K": 1.54, "heat_carriers": {"median_free_path_nm": 34, "median_speed_km_per_s": 2.1, "median_lifetime_ps": 15, "percent_of_heat_capacity_that_carries_half_the_heat": 0.59}, "frequency_below_which_heat_is_carried_cm-1": {"50%": 32, "90%": 92}, "percent_of_heat_by_frequency_cm-1": {"0 to 20": 18, "20 to 40": 41, "40 to 60": 19, "60 to 80": 10, "80 to 100": 4, "100 to 120": 1, "120 to 140": 2, "140 to 160": 2, "over 160": 3}, "percent_of_heat_by_branch": {"1": 24, "2": 30, "3": 20, "4": 2, "5": 2, "6": 7, "7 to 42": 14}, "modes_that_carry_the_most_heat": [{"branch": 3, "at": "q = (1/9, 1/9, 1/9)", "equivalent_wavevectors": 8, "frequency_cm-1": 26, "speed_km_per_s": 4.5, "lifetime_ps": 38, "percent_of_heat": 9.2}, {"branch": 1, "at": "q = (1/9, 1/9, 1/9)", "equivalent_wavevectors": 8, "frequency_cm-1": 12, "speed_km_per_s": 2.1, "lifetime_ps": 88, "percent_of_heat": 4.6}, {"branch": 2, "at": "q = (1/9, 1/9, 1/9)", "equivalent_wavevectors": 8, "frequency_cm-1": 12, "speed_km_per_s": 2.1, "lifetime_ps": 88, "percent_of_heat": 4.6}, {"branch": 3, "at": "q = (2/9, 0, 0)", "equivalent_wavevectors": 6, "frequency_cm-1": 27, "speed_km_per_s": 4.1, "lifetime_ps": 28, "percent_of_heat": 4.0}, {"branch": 1, "at": "q = (1/3, 1/9, 1/9)", "equivalent_wavevectors": 24, "frequency_cm-1": 24, "speed_km_per_s": 2.2, "lifetime_ps": 31, "percent_of_heat": 4.0}, {"branch": 2, "at": "q = (1/3, 1/9, 1/9)", "equivalent_wavevectors": 24, "frequency_cm-1": 24, "speed_km_per_s": 2.1, "lifetime_ps": 36, "percent_of_heat": 3.9}, {"branch": 1, "at": "q = (2/9, 0, 0)", "equivalent_wavevectors": 6, "frequency_cm-1": 16, "speed_km_per_s": 2.3, "lifetime_ps": 81, "percent_of_heat": 3.7}, {"branch": 2, "at": "q = (2/9, 0, 0)", "equivalent_wavevectors": 6, "frequency_cm-1": 16, "speed_km_per_s": 2.3, "lifetime_ps": 81, "percent_of_heat": 3.7}], "heat_capacity_weighted_anharmonic_linewidth_percent_of_frequency": 3.7, "cubic_forces_at_classical_thermal_displacements_percent_of_harmonic": 29, "four_phonon_percent_of_heat_carrying_phonons_scattering": 17, "tunnelling_percent_of_conductivity": 12}, "ground_state": {"method": "r²SCAN+rVV10", "program": "dft", "energy_above_hull_meV_per_atom": 47, "magnetic_order": "none"}, "notes_on_the_results": {"notes": ["The conductivity would be 19% higher without four-phonon scattering, and unchanged in the relaxation-time approximation.", "Our own correction for the longest sound waves, which phono3py's mesh samples poorly, gives 13% of the conductivity.", "Tunnelling isn't calculated again for the mean values without four-phonon scattering, with one isotope of each element and in grains, but is held at 0.24 W/(m K).", "By the fitted force constants, the lowest optical mode at Γ is 49 cm⁻¹, with 51% of its kinetic energy on Se and 49% on Y; and the lowest mode of the waves that double the cell, at L, is 40 cm⁻¹, moving the atoms mostly across the wavevector, with 58% of its kinetic energy on Se and 36% on Y.", "A separate calculation of its harmonic spectrum, by frozen waves, found no imaginary mode at its own wavevectors.", "The remaining notes are on the crystal's structure and ground state.", "Another structure of this formula, one built by analogy with a form of Y₂ZnS₄, in space group Pnma, lies 24 meV per atom below the crystal.", "At its size, the gap in r²SCAN+rVV10 is typically 20 to 40% too narrow, by our tests, and can be under half the real one."]}, "run_times": {"this_property": ["Drawing of randomly displaced supercells: 1 s on 4 vCPUs (AMD EPYC).", "r²SCAN+rVV10 single point, 48 runs: from 9 s (42 atoms, 4 k-points) to 59 s (70 atoms, 12 k-points) on 16 vCPUs (AMD EPYC), summing to 18 min.", "r²SCAN DFPT permittivity and Born charges with their ground state (14 atoms, 5×5×5 k-mesh, 7×7×7 k-mesh for the density and further k-points of its own for the field's response): 88 s on 16 vCPUs (AMD EPYC).", "phono3py and FourPhonon, phonon Boltzmann transport with three-phonon scattering and randomly sampled four-phonon processes, after a fit of force constants to given forces (14 atoms, 729 three-phonon q-points): 80 s on 16 vCPUs (Intel Xeon).", "Together these used 5.7 vCPU-hours."]}}